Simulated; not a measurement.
{"formula": "SmAlO3", "space_group": "Pnma", "property": "the elastic constants, and the bulk, shear and Young's moduli", "method": {"name": "small strains, starting from the crystal as relaxed in SCAN", "program": "VASP 6.6.1", "run_in": "SCAN", "as_run": ["VASP strained the relaxed crystal, in SCAN."], "in_general": "The cell is strained slightly along each independent direction, its atoms are relaxed, and the elastic constants are read from the stresses, in the ground state's own method and magnetic order. The moduli are Hill's means for a dense polycrystal at 0 K. They say how a perfect crystal gives at first, and nothing of when it yields or breaks. Our DFT code, VASP or ABINIT gives the forces and stresses, and our own scripts fit the constants to them. Outside our DFT code they also relax the atoms, and they correct VASP's stress for its cutoff.", "caveats": ["Our PAW files hold the 4f electrons of Sm in the core, as those of a trivalent ion, so its 4f moments and levels are left out unless a method treats that shell by name."]}, "notes": ["VASP strained the relaxed crystal, in SCAN."], "caution": "Some of these results are doubtful; see the notes after them.", "structure": {"cell": {"a": 5.279, "b": 7.46, "c": 5.269}, "sites": [["Sm", "4c", 0.0285, 0.25, 0.4926], ["Al", "4a", 0, 0, 0], ["O", "4c", 0.4894, 0.25, 0.5693], ["O", "8d", 0.2228, 0.5371, 0.7234]], "relaxed_in": "SCAN", "starting_structure": "a measured one from the Crystallography Open Database"}, "values": {"bulk_modulus_in_GPa": null, "shear_modulus_in_GPa": null, "Young's_modulus_in_GPa": null}, "notes_on_the_results": {"notes": ["Stiffness: no reliable result. Two cells with opposite strains lie on average 0.07 meV per atom lower than they would if their stress were linear in the strain, so the stresses give no reliable elastic constants. That happens where the atoms are about to shift off their places, and any strain of that kind tips them.", "A linear fit to the stresses all the same gives, in GPa, C₁₁ = 329, C₁₂ = 116, C₁₃ = 118, C₂₂ = 347, C₂₃ = 155, C₃₃ = 407, C₄₄ = 152, C₅₅ = 105, C₆₆ = 153 (atoms relaxed under strains of about 1%, x along a and y in the plane of a and b). Hill's mean of those gives a bulk modulus of 205 GPa and a shear modulus of 126 GPa. These numbers may be far off, and don't count as results."]}, "run_times": {"this_calculation": ["The learned potential PET-OMat, finite-difference Hessian to precondition DFT's relaxation, 7 runs (20 atoms): 12 to 14 s each on 4 vCPUs (AMD EPYC), summing to 90 s.", "VASP, SCAN relaxation in a fixed cell for the elastic constants, 7 runs (20 atoms, 96 k-points): from 7.4 min (6 steps) to 14 min (7 steps) on 16 vCPUs, summing to 73 min.", "Together these used 20 vCPU-hours."]}}